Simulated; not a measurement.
{"formula": "Pb(XeF2)3(PF6)2", "space_group": "C2/m", "property": "band gap", "method": {"name": "HSE06, without phonons or spin–orbit coupling, but for the values that name the coupling", "program": "dft"}, "notes": ["The change that spin–orbit coupling makes to the gap is from HSE06 made self-consistent with it.", "HSE06's band edges weren't searched for again with the coupling, so its gap with that may really be narrower.", "In our tests on five halides of Tl or Pb, HSE06's gap with the coupling was 0.4 to 1.0 eV narrower than the measured one.", "Coordinates of k are in the reciprocal axes of the conventional cell."], "caution": "The crystal's structure or ground state is in some doubt; see the notes after the results.", "values": {"band_gap_eV": 4.4, "gap_type": "direct", "valence_top_at": "zone-boundary point k = (0, 0, 0.5)", "conduction_bottom_at": "zone-boundary point k = (0, 0, 0.5)", "least_direct_gap_eV": 4.4, "band_gap_with_spin_orbit_eV": 4.28, "gap_type_with_spin_orbit": "indirect, but nearly direct", "least_direct_gap_with_spin_orbit_eV": 4.3}, "structure": {"cell": {"a": 12.204, "b": 11.957, "c": 10.557, "beta": 99.57}, "sites": [["Pb", "4i", 0.2148, 0, 0.7191], ["P", "4e", 0.25, 0.25, 0], ["P", "4i", 0.2974, 0, 0.4022], ["Xe", "2a", 0, 0, 0], ["Xe", "2b", 0, 0.5, 0], ["Xe", "8j", 0.0563, 0.2383, 0.334], ["F", "4i", 0.0333, 0, 0.8187], ["F", "4i", 0.1842, 0, 0.475], ["F", "4i", 0.2153, 0, 0.2673], ["F", "4i", 0.3717, 0, 0.5463], ["F", "4i", 0.4052, 0, 0.3364], ["F", "4i", 0.4198, 0, 0.8174], ["F", "8j", 0.078, 0.1509, 0.6308], ["F", "8j", 0.1343, 0.2383, 0.0537], ["F", "8j", 0.1843, 0.3017, 0.8695], ["F", "8j", 0.1931, 0.321, 0.3064], ["F", "8j", 0.2037, 0.3657, 0.5931], ["F", "8j", 0.2329, 0.1233, 0.9382]], "relaxed_in": "r²SCAN+rVV10", "starting_structure": "a measured one from the Crystallography Open Database"}, "ground_state": {"method": "r²SCAN+rVV10", "program": "dft", "energy_above_hull_meV_per_atom": 0, "band_gap_eV": 3.34, "band_gap_with_spin_orbit_eV": 3.22, "magnetic_order": "none"}, "notes_on_the_results": {"notes": ["The remaining notes are on the crystal's structure and ground state.", "The ground state's band edges weren't searched for again with spin–orbit coupling, so its gap with that may be too wide."], "on_the_method": {"known_error": "In our tests on ten ionic halides to which it gave 4 to 6 eV, HSE06 was 1.1 to 2.6 eV narrower than the measured band gap."}}, "run_times": {"this_property": ["HSE06 single point with band energies (48 atoms, 8 k-points, bands at 3 k-points): 39 s on 32 vCPUs (AMD EPYC).", "HSE06 single point with band energies (48 atoms, 9 k-points, bands at 2 k-points): 39 s on 16 vCPUs (AMD EPYC).", "HSE06+SOC single point with band energies (48 atoms, 9 k-points, bands at 2 k-points): 3.7 min on 32 vCPUs (Intel Xeon).", "Together these used 2.5 vCPU-hours."]}}